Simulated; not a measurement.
{"material": "amorphous Sb₅₇Te₄₃", "family": "selector and phase-change alloys", "design": {"base": "Te", "second": "Sb", "second_percent": 57, "third": null, "third_percent": 0, "fourth": null, "fourth_percent": 0}, "nominal_atomic_percent": {"Sb": 57.0, "Te": 43.0}, "method": "One cell of this glass, which learned potentials quenched from the melt and DFT then relaxed. One cell's values scatter about the glass's. The melts were cooled under a load, which was chosen to bring six trial glasses near their measured densities. So fast a quench leaves more disorder than a real glass has, and the composition may really crystallise or unmix. VASP then calculated the cells in r²SCAN+rVV10 at one k-point, without spin. A cell counts as relaxed if no force is over 0.15 eV/Å. A learned potential proposes how the ions follow a strain or a field, and directions in which it slides are pinned. That can leave one cell's modulus a fifth too high. The moduli are Voigt's averages, an upper bound. Neighbours are counted within 0.4 Å of the sum of their covalent radii but not across four-membered rings, and their means are over the atoms. The mean bond length averages each kind of bond's median. The formation energy is from the elements' crystals and molecules, whose runs had their own cutoff and k-meshes, with no correction. The electrons' responses are plain r²SCAN's. The spectrum is of independent electrons on a finer mesh, with the empty bands raised by HSE06's shift. Tauc's line is fitted where α is 100,000 to 400,000 per cm. The index is at 1550 nm, from that spectrum alone. The index leaves out the defects' absorption, below the Tauc gap or under 0.25 eV in r²SCAN. A nearly gapless cell's index can be a fifth from the others'.", "check_against_measurements": {"summary": "Against measurements on chalcogenide films and glasses, this method's mean error, and its root-mean-square error in a change, were: density 3% low and 4% (32 cases, and 1 with no value); Young's modulus 14% low and 20% (32 cases); index 7% high and 11% (18 cases); dielectric constant κ 4% high and 24% (8 cases, and 2 with no value); Tauc gap 22% low and 29% (27 cases). Over amorphous materials of all sorts, they were 1% high and 2% for 50 bond lengths, and 1% high and 13% for 53 coordination numbers. Between like materials the Tauc gap did no better than predicting no change. There were too few cases to judge dielectric constant κ. No formation energy or thermal conductivity was compared.", "properties": {"density": {"bar": "met", "least_change_taken_as_resolved": "10%"}, "Young's modulus": {"bar": "missed, with an error in a change of 20%, against a bar of 13% and 44% for predicting no change", "least_change_taken_as_resolved": "22%"}, "refractive index": {"bar": "missed, with an error in a change of 11%, against a bar of 3.5% and 22% for predicting no change", "least_change_taken_as_resolved": "13%"}, "mean bond length": {"bar": "missed, with an error in a change of 2.7% among films, against a bar of 2% and 22% for predicting no change", "least_change_taken_as_resolved": "4%"}, "mean coordination number": {"bar": "missed, with an error in a change of 13% (15% among films), against a bar of 10% and 69% for predicting no change", "least_change_taken_as_resolved": "17%"}}, "failed": {"Tauc gap, between like materials": "an error in a change of 29%, against a bar of 9% and 24% for predicting no change"}}, "atoms_in_the_cell": {"Sb": 56, "Te": 42}, "density_g_per_cm3": 6.02, "youngs_modulus_gpa": 24.53, "mean_coordination": 2.857, "mean_bond_length_angstrom": 2.911, "formation_energy_ev_per_atom": 0.039, "refractive_index": 5.868, "tauc_gap_ev": 0.354, "bulk_modulus_gpa": 18.744, "shear_modulus_gpa": 9.568, "hse06_gap_between_levels_at_gamma_ev": 0.563, "failures": ["It gave no response to a field. Its Born charges missed their sum rule by over 0.1 e an atom, as a stalled run's can, and it is left out."], "structure_from_the_learned_potential": {"cubic_cell_side_angstrom": 14.735, "positions_angstrom": {"Sb": [[4.223, 3.222, 13.182], [1.412, 10.406, 6.433], [13.274, 1.819, 6.562], [5.565, 5.435, 6.879], [9.076, 2.718, 2.369], [9.829, 11.687, 13.187], [10.984, 7.784, 9.893], [4.431, 12.602, 13.588], [1.67, 13.765, 5.954], [5.309, 5.73, 14.354], [10.516, 10.828, 7.223], [0.24, 3.035, 4.44], [8.966, 1.266, 12.321], [6.202, 11.122, 0.567], [4.536, 8.886, 1.358], [10.896, 4.873, 14.192], [2.855, 5.246, 11.543], [0.548, 10.92, 2.406], [1.221, 0.788, 14.421], [1.262, 1.271, 7.827], [8.051, 5.104, 11.527], [7.91, 4.45, 4.346], [13.117, 8.775, 13.677], [1.75, 0.711, 3.617], [2.668, 7.113, 4.007], [5.95, 10.493, 6.759], [5.533, 1.42, 0.804], [14.409, 10.172, 9.051], [6.856, 13.501, 10.054], [11.769, 8.053, 3.421], [13.217, 5.412, 10.948], [9.374, 0.264, 5.436], [8.11, 10.699, 3.491], [13.063, 2.311, 2.417], [10.314, 5.847, 2.242], [9.609, 13.48, 10.892], [10.427, 4.859, 6.608], [0.357, 12.643, 13.355], [8.785, 13.35, 0.644], [14.067, 8.384, 1.681], [13.323, 13.55, 5.356], [1.116, 8.829, 12.595], [4.113, 4.011, 8.987], [8.386, 7.478, 0.89], [5.522, 11.033, 10.768], [0.518, 5.919, 2.5], [13.672, 2.177, 13.15], [9.503, 10.256, 9.89], [11.061, 2.435, 4.499], [3.589, 4.422, 4.99], [9.119, 2.966, 8.364], [6.793, 14.443, 13.597], [4.575, 14.113, 6.34], [1.584, 11.449, 10.932], [1.323, 7.366, 6.526], [0.559, 14.052, 10.008]], "Te": [[2.674, 0.605, 11.973], [13.439, 5.939, 4.672], [2.235, 10.686, 14.711], [8.738, 9.106, 5.783], [3.062, 10.036, 3.796], [6.897, 9.059, 9.242], [0.561, 7.34, 10.074], [10.015, 9.776, 1.456], [0.383, 3.231, 10.94], [10.706, 0.588, 14.538], [5.56, 4.688, 2.808], [8.75, 6.275, 8.618], [13.087, 14.436, 11.797], [6.489, 2.815, 10.723], [13.663, 5.507, 13.881], [2.271, 3.286, 0.641], [6.544, 8.199, 3.317], [7.693, 12.692, 7.429], [1.644, 4.255, 7.464], [12.982, 11.499, 0.112], [5.438, 12.287, 4.26], [12.9, 4.437, 7.895], [13.124, 12.775, 8.259], [10.694, 3.52, 11.246], [12.203, 8.431, 7.376], [7.404, 0.472, 2.873], [5.409, 6.805, 11.712], [4.086, 1.176, 8.825], [7.492, 10.059, 12.989], [9.95, 7.268, 13.044], [4.385, 1.624, 4.501], [2.174, 6.602, 14.108], [3.911, 7.695, 7.741], [12.375, 10.434, 11.113], [10.623, 0.518, 8.036], [10.705, 12.84, 4.156], [7.055, 2.532, 6.392], [13.691, 10.623, 4.981], [13.848, 14.348, 2.32], [3.782, 11.719, 8.415], [7.743, 4.09, 14.337], [3.695, 13.977, 1.244]]}}, "structure_relaxed_by_dft": {"cubic_cell_side_angstrom": 14.976, "positions_angstrom": {"Sb": [[4.609, 3.175, 13.229], [1.328, 10.557, 6.358], [13.383, 1.866, 6.647], [5.544, 5.696, 6.984], [8.868, 2.389, 2.396], [9.949, 12.122, 13.269], [11.153, 7.848, 10.072], [4.714, 12.892, 13.883], [1.721, 14.288, 6.084], [5.081, 6.783, 14.783], [10.672, 10.931, 7.399], [0.156, 2.933, 4.424], [9.047, 1.432, 12.556], [6.483, 11.339, 0.512], [4.727, 9.243, 1.417], [10.951, 4.816, 14.358], [3.099, 5.325, 11.815], [0.318, 10.93, 2.231], [1.391, 1.009, 14.769], [1.054, 1.381, 8.018], [8.078, 5.284, 11.826], [8.114, 4.545, 4.184], [13.515, 8.761, 13.911], [2.035, 0.887, 3.623], [2.432, 7.274, 3.842], [5.96, 10.789, 6.802], [5.495, 1.18, 1.434], [14.529, 10.135, 9.34], [6.969, 13.689, 10.071], [12.03, 8.021, 3.262], [13.598, 5.516, 11.167], [9.552, 0.402, 5.588], [8.291, 10.751, 3.582], [13.291, 2.028, 2.342], [10.416, 5.842, 2.179], [9.678, 13.918, 11.009], [10.563, 4.662, 6.981], [0.528, 12.862, 13.655], [8.989, 13.699, 0.541], [14.445, 8.178, 1.653], [13.506, 13.734, 5.172], [1.329, 8.93, 12.856], [3.981, 4.106, 8.912], [8.585, 7.61, 0.808], [5.64, 11.194, 10.867], [0.378, 5.4, 2.796], [14.057, 2.252, 13.341], [9.63, 10.267, 10.064], [11.118, 2.487, 4.211], [3.758, 4.858, 4.85], [9.215, 2.791, 8.682], [6.797, 14.936, 14.058], [4.578, 14.645, 6.529], [1.521, 11.625, 11.273], [1.229, 7.574, 6.467], [0.402, 14.022, 9.988]], "Te": [[3.04, 0.882, 12.438], [13.444, 6.029, 4.81], [2.282, 10.821, 0.035], [9.069, 9.164, 5.82], [3.015, 10.364, 4.008], [6.996, 9.222, 9.327], [0.681, 7.406, 10.352], [10.096, 9.98, 1.486], [0.501, 3.34, 11.157], [10.896, 0.729, 14.663], [5.705, 4.982, 2.703], [9.032, 6.405, 8.635], [13.459, 14.691, 11.982], [6.465, 2.993, 10.962], [13.894, 5.572, 14.03], [2.64, 3.214, 1.05], [6.711, 8.354, 3.336], [7.898, 12.813, 7.51], [1.678, 4.178, 7.208], [13.303, 11.547, 0.032], [5.157, 12.498, 4.46], [13.068, 4.27, 8.193], [13.429, 12.81, 8.332], [10.711, 3.606, 11.377], [12.479, 8.613, 7.62], [7.409, 14.932, 3.257], [5.413, 7.192, 11.998], [4.102, 1.261, 8.999], [7.747, 10.322, 13.134], [10.203, 7.36, 13.297], [4.507, 1.903, 4.706], [2.259, 6.534, 14.442], [3.803, 7.885, 7.724], [12.556, 10.522, 11.3], [10.939, 0.538, 8.126], [10.808, 13.11, 4.395], [7.29, 2.765, 6.441], [13.779, 10.835, 4.983], [14.235, 14.337, 2.404], [3.911, 11.875, 8.532], [7.912, 4.292, 14.494], [3.673, 13.959, 1.354]]}}, "run_times": ["melt and quench on a learned NEP in LAMMPS, and an anneal on PET-MAD-S 1.6, 6 runs (98 to 102 atoms): 632 to 1,019 s each on 4 vCPUs (AMD EPYC, Intel Xeon).", "r²SCAN+rVV10 relaxation in VASP, 6 runs (98 to 102 atoms): 863 to 1,733 s each on 16 vCPUs (AMD EPYC, Intel Xeon).", "r²SCAN response to a field in VASP, with no result, 3 runs: 85 to 3,987 s each on 16 vCPUs (AMD EPYC, Intel Xeon).", "r²SCAN+rVV10 elastic constants in VASP, 6 runs (98 to 102 atoms): 1,463 to 2,861 s each on 16 vCPUs (AMD EPYC, Intel Xeon).", "HSE06 levels in VASP, 4 runs (98 to 102 atoms): 159 to 315 s each on 16 vCPUs (AMD EPYC, Intel Xeon).", "r²SCAN optical spectrum in VASP, 4 runs (98 to 102 atoms): 394 to 670 s each on 16 vCPUs (AMD EPYC, Intel Xeon).", "r²SCAN response to a field in VASP (98 atoms): 11,306 s on 16 vCPUs (Intel Xeon)."]}